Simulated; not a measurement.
{"formula": "V2Ni3Rh3", "space_group": "Pmmm", "property": "magnetic ordering temperature, exchange couplings and magnons", "method": {"name": "r²SCAN linear response, with a classical Monte Carlo", "program": "The DFT code and UppASD 6.0.2"}, "notes": ["The spins are turned slightly, with all the electrons free to relax, and the energy is mapped on E = −Σ J e·e over pairs of unit vectors, so a positive J favours parallel spins.", "The Curie–Weiss temperature is much rougher than an ordering temperature, and can have the wrong sign where couplings compete.", "A coupling's neighbours are the number of such pairs that an atom of its first site has, on average.", "An element's sites are numbered as they come in the structure."], "caution": "Some of these results are doubtful; see the notes after them.", "structure": {"cell": {"a": 3.688, "b": 3.758, "c": 7.096}, "sites": [["V", "2q", 0, 0, 0.2477], ["Ni", "1e", 0, 0.5, 0], ["Ni", "2t", 0.5, 0.5, 0.2462], ["Rh", "1b", 0.5, 0, 0], ["Rh", "1d", 0.5, 0, 0.5], ["Rh", "1g", 0, 0.5, 0.5]], "relaxed_in": "r²SCAN", "starting_structure": "a calculated one from the Alexandria database"}, "values": {"curie_temperature_K": 191, "mean_field_temperature_K": 216, "curie_weiss_temperature_K": 216, "model_keeps_the_order": true, "magnon_bandwidth_meV": 264, "mean_spins_by_hirshfeld_partitioning_μB": {"V": 0.65}, "chief_couplings": [{"pair": "V–V", "distance_Å": 3.52, "neighbours": 1, "J_meV": -0.35}, {"pair": "V–V", "distance_Å": 3.58, "neighbours": 1, "J_meV": -2.1}, {"pair": "V–V", "distance_Å": 3.69, "neighbours": 2, "J_meV": -0.5}, {"pair": "V–V", "distance_Å": 3.76, "neighbours": 2, "J_meV": -1.09}, {"pair": "V–V", "distance_Å": 5.1, "neighbours": 2, "J_meV": 6.39}, {"pair": "V–V", "distance_Å": 5.14, "neighbours": 2, "J_meV": 5.5}, {"pair": "V–V", "distance_Å": 5.14, "neighbours": 2, "J_meV": 1.83}, {"pair": "V–V", "distance_Å": 5.19, "neighbours": 2, "J_meV": 4.81}, {"pair": "V–V", "distance_Å": 5.27, "neighbours": 4, "J_meV": 0.97}, {"pair": "V–V", "distance_Å": 10.24, "neighbours": 4, "J_meV": 1.04}]}, "ground_state": {"method": "r²SCAN", "program": "dft", "energy_above_hull_meV_per_atom": 19, "magnetic_order": "ferrimagnetic"}, "notes_on_the_results": {"notes": ["In this calculation it is a metal. The moments on Ni1 (0.33 μB), Ni2 (0.41 μB), Rh1 (0.21 μB), Rh2 (0.24 μB) and Rh3 (0.25 μB) count as induced, and not as spins. Induced moments are by Hirshfeld's partitioning. The spins of V are given the atoms' own moments, by Hirshfeld's partitioning, since the DFT code's figure for the moment that turns with each is much smaller, or of the other sign. The magnons depend on that choice, and are rough.", "All of one atom's couplings add up to: V +55.7 meV. The model fades them out between 12 and 24 Å, and each sum is of the faded ones, though the chief couplings are given whole. Couplings that aren't listed change these sums markedly.", "In the model this order is stable against every small turn, so no spiral, canting or other order lies lower.", "Moments this small change their size as they turn, which the model leaves out, so the temperatures may be wrong by a factor of two or more.", "The magnons are from linear spin-wave theory without anisotropy, and the stiffness D of ħω = Dq² is 3930 meV Å². That is an exchange stiffness A of 8.9 pJ/m. The stiffness is for the crystal's own net moment, which is 0.43 times the sum of the model's spins. With the two so far apart, neither stiffness is given as a value. The higher magnons would be broadened by the electrons' spin flips. The model holds these small moments at a fixed size, so its magnons may be far off.", "The response is on a k-mesh of 1,000 points, with a smearing of 0.1 eV.", "A metal's distant couplings converge slowly. In our test on 142 metals of up to 16 atoms, by the force theorem, a k-mesh 1.5 times as fine, with the couplings faded out by 36 Å, changed the mean-field temperature by a median 1%. It changed those stiffnesses and magnon speeds that we would give as values by a median 3%, and one in ten by over 14%, and it reversed the order's stability against small turns in 9 of the metals.", "The remaining notes are on the crystal's structure and ground state.", "DFT often gives a metal weak moments that the real one lacks, so this one's may not be real."]}, "run_times": {"this_property": ["r²SCAN single point (8 atoms, 144 k-points, spin-polarised, light settings): 10 s on 4 vCPUs (AMD EPYC).", "r²SCAN single point with exchange couplings (8 atoms, 1,000 k-points, spin-polarised): 11 min on 8 vCPUs (Intel Xeon).", "UppASD, classical Heisenberg Monte Carlo temperature scan with the model's ground state and spin waves (2 spins and 1,192 couplings per cell, supercells of some thousands of spins): 4.6 min on 4 vCPUs (AMD EPYC).", "Together these used 1.8 vCPU-hours."]}}